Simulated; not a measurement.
{"formula": "Ti2Ta2Ir", "space_group": "I4/mmm", "property": "Bader charges", "method": {"name": "r²SCAN, with Bader's analysis of the density", "program": "our DFT code", "known_error": "In our tests on over 100 crystals, our DFT code's and VASP's mean charges of an element differed by 0.01 e in the median, and by about 0.3 e at most, in perchlorates, where our DFT code's match a calculation with all the electrons."}, "notes": ["A Bader charge is not an oxidation state: in a salt it's usually smaller, and in an alloy it also counts how the atoms share the space.", "Our own script averages the atoms' charges, and gives any maximum of the density on a bond between two like atoms of a non-metal or metalloid to those atoms.", "Electrons between the atoms, as in an electride, count as an atom's unless the density has a maximum there.", "The values leave out spin–orbit coupling."], "structure": {"cell": {"a": 3.149, "c": 16.509}, "sites": [["Ti", "4e", 0, 0, 0.4059], ["Ta", "4e", 0, 0, 0.1979], ["Ir", "2a", 0, 0, 0]], "relaxed_in": "r²SCAN", "starting_structure": "a calculated one from the Alexandria database"}, "values": {"mean_charges_e": {"Ti": 1.24, "Ta": -0.35, "Ir": -1.77}, "mean_basin_volumes_Å3": {"Ti": 10.2, "Ta": 19.3, "Ir": 22.9}}, "ground_state": {"method": "r²SCAN", "program": "our DFT code", "energy_above_hull_meV_per_atom": 66, "magnetic_order": "none"}, "run_times": {"this_property": ["Our DFT code, r²SCAN single point with Bader charges (5 atoms, 1,024 k-points): 19 s on 4 vCPUs (AMD EPYC)."]}}